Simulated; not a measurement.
{"formula": "La2MgZn3Ga4", "space_group": "P-4m2", "property": "relaxed structure and formation energy", "method": {"name": "r²SCAN", "program": "dft", "known_error": "On alloys and other crystals with few anions or none in our tests, it missed measured formation enthalpies by 0.05 eV per atom and volumes by 1.5% on average. Its competing phases and elements may have used any of our builds. Put on one zero, their energies agreed within 0.13 meV per atom in nine of ten, but about one magnetic run in fifty ended in another state."}, "notes": ["A learned potential took the relaxation's first steps, and DFT finished it. No distortion of lower symmetry was looked for, except any that an order of spins or orbitals brings, so the crystal may be unstable against one.", "The hull is built from a list of measured and predicted phases of these elements, in the same method. Most of those were relaxed by a learned potential and then loosely by DFT, which in a few left the potential's cell as it was.", "The states at the Fermi level are averaged over about 0.1 eV.", "A label such as Zn1 counts that element's sites, in the structure's order.", "Our list of phases has no other structure of this formula, so none was compared."], "structure": {"cell": {"a": 4.324, "c": 10.842}, "sites": [["La", "2g", 0, 0.5, 0.2605], ["Mg", "1a", 0, 0, 0], ["Zn", "1b", 0.5, 0.5, 0], ["Zn", "2g", 0, 0.5, 0.6291], ["Ga", "1c", 0.5, 0.5, 0.5], ["Ga", "1d", 0, 0, 0.5], ["Ga", "2g", 0, 0.5, 0.8568]], "relaxed_in": "r²SCAN", "before_relaxation": {"source": "a calculated one from the Alexandria database", "space_group": "P-4m2", "cell": {"a": 4.363, "c": 10.858}, "sites": [["La", "2g", 0, 0.5, 0.2593], ["Mg", "1a", 0, 0, 0], ["Zn", "1b", 0.5, 0.5, 0], ["Zn", "2g", 0, 0.5, 0.6293], ["Ga", "1c", 0.5, 0.5, 0.5], ["Ga", "1d", 0, 0, 0.5], ["Ga", "2g", 0, 0.5, 0.857]]}}, "values": {"formation_energy_eV_per_atom": -0.55, "energy_above_hull_meV_per_atom": 23, "cohesive_energy_eV_per_atom": 3.08, "band_gap_eV": 0.0, "states_at_fermi_level_per_eV_per_atom": 0.31, "unenhanced_sommerfeld_coefficient_mJ_per_K2_per_mol_of_atoms": 0.72, "density_g_per_cm3": 6.37, "volume_Å3_per_atom": 20.27, "magnetic_order": "none", "dimensions_of_bonding": 3, "is_polar": false, "nearest_neighbours_Å": {"Zn–Ga": 2.47, "Mg–Ga": 2.66, "La–Zn": 3.28}, "neighbours": {"La": "6 Zn (4 at 3.28 and 2 at 3.56 Å), 8 Ga (4 at 3.31 and 4 at 3.38 Å) and 2 Mg at 3.56 Å", "Mg": "4 Ga at 2.66 Å, 4 Zn at 3.06 Å and 4 La at 3.56 Å [distorted cuboctahedron]", "Zn1": "4 Ga at 2.66 Å, 4 Mg at 3.06 Å and 4 La at 3.56 Å [distorted cuboctahedron]", "Zn2": "5 Ga (1 at 2.47 and 4 at 2.58 Å) and 4 La at 3.28 Å", "Ga1 and Ga2": "4 Zn at 2.58 Å, 4 Ga at 3.06 Å and 4 La at 3.38 Å [distorted cuboctahedron]", "Ga3": "3 Zn (1 at 2.47 and 2 at 2.66 Å), 2 Mg at 2.66 Å and 4 La at 3.31 Å"}, "lowest_mixture_of_other_formulas": [{"formula": "LaZn2Ga2", "space_group": "I4/mmm", "share_of_atoms": 0.75, "formation_energy_eV_per_atom": -0.59, "structure_is_from": "Alexandria"}, {"formula": "LaMg2Ga2", "space_group": "I4/mmm", "share_of_atoms": 0.25, "formation_energy_eV_per_atom": -0.523, "structure_is_from": "OQMD"}], "energy_above_that_mixture_meV_per_atom": 23}, "notes_on_the_results": {"notes": ["The formation energy is relative to double hcp La, hcp Mg, hcp Zn and α-Ga.", "No lower state came from starting with parallel or opposed spins."]}, "run_times": {"relaxation_and_ground_state": ["The learned potential PET-MAD, first guess at the structure, which DFT may not use (10 atoms): 15 s on 4 vCPUs (AMD EPYC).", "r²SCAN single point, 8 runs (10 atoms): from 10 s (196 k-points, light settings) to 26 s (192 k-points, spin-polarised, light settings) on 4 vCPUs (AMD EPYC), summing to 2.5 min.", "r²SCAN single point, 4 runs (20 atoms, spin-polarised, light settings): from 13 s (98 k-points) to 16 s (96 k-points) on 16 vCPUs (AMD EPYC), summing to 58 s.", "r²SCAN relaxation, 2 runs (10 atoms): 11 s (196 k-points, 5 steps) and 14 s (432 k-points, 4 steps) on 16 vCPUs (AMD EPYC).", "r²SCAN single point with band energies (10 atoms, 256 k-points, bands at 121 k-points): 14 s on 16 vCPUs (AMD EPYC).", "Together these used 37 vCPU-minutes."]}}